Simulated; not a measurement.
{"formula": "BiRuSe", "space_group": "P2_1/c", "property": "lattice thermal conductivity", "of": {"temperature_K": 300}, "method": {"name": "the phonons' Boltzmann equation with three-phonon, four-phonon and isotope scattering, and wave-like tunnelling between branches, on forces from r²SCAN", "program": "The DFT code, phono3py 4.13 and FourPhonon 1.3, with our own scripts for the force constants", "known_error": "In our test of r²SCAN near 300 K on 44 crystals that are bonded in three dimensions, it lay typically 13% above single crystals' measured values and 50% above polycrystals', and one in ten was off by a factor of 2."}, "notes": ["The conductivity is a mean over directions, for the perfect lattice as it is at 0 K, whether or not that survives to this temperature.", "The force constants were fitted to the forces in 118 randomly displaced supercells, with Born charges found by perturbation theory with r²SCAN.", "The strongest bonds set the cubic forces' share, which says little of a loosely held atom.", "The carriers' medians are weighted by the heat that each mode carries, and that of the free path needn't be the product of the other two. These medians follow whichever modes still carry the heat, so more scattering can raise them.", "Branches are counted from the lowest at each wavevector.", "The phonons' mesh has 729 wavevectors, and a listed mode's share of the heat is that of all its equivalent wavevectors together. The modes nearest Γ also stand for the longer waves that the mesh misses, so their shares, and those of the lowest frequencies, depend on the mesh.", "Tunnelling between branches is in the conductivity, and is left out of the shares of the heat and of the medians.", "The grains' walls are taken to scatter every phonon. The values by axis within one grain include tunnelling.", "The crystal is taken as perfectly ordered, and any mixing of its elements on one kind of site, as in a solid solution, would usually lower the conductivity, and greatly if their masses differ widely.", "Wavevectors q are in the reciprocal axes of the conventional cell.", "The vibrations are calculated without spin–orbit coupling, which can shift them with such heavy atoms.", "The remaining notes are on the crystal's structure and ground state.", "Without spin–orbit coupling, the gap in r²SCAN of a compound of Pb, Bi or Po can be far wider than the real one, as it is in PbTe and Bi₂Te₃."], "values": {"conductivity_W_per_m_K": 11, "conductivity_by_axis_W_per_m_K": {"a": 12, "b": 11, "c": 12}, "principal_conductivities_W_per_m_K": [11, 11, 12], "isotopically_pure_conductivity_W_per_m_K": 12, "conductivity_in_100_nm_grains_W_per_m_K": 5.1, "conductivity_by_axis_within_one_100_nm_grain_W_per_m_K": {"a": 5.0, "b": 5.3, "c": 5.2}, "frequency_below_which_heat_is_carried_in_100_nm_grains_cm-1": {"50%": 65, "90%": 145}, "percent_of_heat_by_the_lowest_three_branches_in_100_nm_grains": 64, "lattice_thermal_diffusivity_mm2_per_s": 6.2, "isochoric_heat_capacity_MJ_per_m3_K": 1.84, "heat_carriers": {"median_free_path_nm": 120, "median_speed_km_per_s": 2.4, "median_lifetime_ps": 43, "percent_of_heat_capacity_that_carries_half_the_heat": 0.9}, "frequency_below_which_heat_is_carried_cm-1": {"50%": 45, "90%": 97}, "percent_of_heat_by_frequency_cm-1": {"0 to 20": 11, "20 to 40": 31, "40 to 60": 26, "60 to 80": 16, "80 to 100": 7, "100 to 120": 3, "120 to 140": 1, "140 to 160": 2, "over 160": 3}, "percent_of_heat_by_branch": {"1": 34, "2": 23, "3": 23, "4": 3, "5": 3, "6": 2, "7 to 36": 11}, "modes_that_carry_the_most_heat": [{"branch": 1, "at": "q = (0, 1/9, 0)", "equivalent_wavevectors": 2, "frequency_cm-1": 14, "speed_km_per_s": 2.4, "lifetime_ps": 730, "percent_of_heat": 2.9}, {"branch": 3, "at": "q = (0, 0, 1/9)", "equivalent_wavevectors": 2, "frequency_cm-1": 28, "speed_km_per_s": 4.5, "lifetime_ps": 170, "percent_of_heat": 2.6}, {"branch": 3, "at": "q = (1/9, 0, −1/9)", "equivalent_wavevectors": 2, "frequency_cm-1": 30, "speed_km_per_s": 4.3, "lifetime_ps": 170, "percent_of_heat": 2.4}, {"branch": 3, "at": "q = (1/9, 0, 0)", "equivalent_wavevectors": 2, "frequency_cm-1": 29, "speed_km_per_s": 4.6, "lifetime_ps": 140, "percent_of_heat": 2.1}, {"branch": 2, "at": "q = (1/9, 1/9, −1/9)", "equivalent_wavevectors": 4, "frequency_cm-1": 23, "speed_km_per_s": 2.7, "lifetime_ps": 240, "percent_of_heat": 2.1}, {"branch": 2, "at": "q = (0, 0, 1/9)", "equivalent_wavevectors": 2, "frequency_cm-1": 16, "speed_km_per_s": 2.6, "lifetime_ps": 400, "percent_of_heat": 1.9}, {"branch": 1, "at": "q = (1/9, 0, −1/9)", "equivalent_wavevectors": 2, "frequency_cm-1": 19, "speed_km_per_s": 2.8, "lifetime_ps": 320, "percent_of_heat": 1.8}, {"branch": 1, "at": "q = (1/9, 0, 0)", "equivalent_wavevectors": 2, "frequency_cm-1": 15, "speed_km_per_s": 2.4, "lifetime_ps": 430, "percent_of_heat": 1.8}], "heat_capacity_weighted_anharmonic_linewidth_percent_of_frequency": 0.42, "cubic_forces_at_classical_thermal_displacements_percent_of_harmonic": 13, "four_phonon_percent_of_heat_carrying_phonons_scattering": 2, "tunnelling_percent_of_conductivity": 1}, "structure": {"cell": {"a": 6.55, "b": 6.444, "c": 6.568, "beta": 113.34}, "sites": [["Bi", "4e", 0.145, 0.1375, 0.3749], ["Ru", "4e", 0.2966, 0.5123, 0.3024], ["Se", "4e", 0.3524, 0.6356, 0.6761]], "relaxed_in": "r²SCAN", "starting_structure": "a calculated one, made by putting other elements into a structure from the Materials Project or the Crystallography Open Database and relaxing it with the learned potential PET-OMat"}, "ground_state": {"method": "r²SCAN", "program": "dft", "energy_above_hull_meV_per_atom": 0, "magnetic_order": "none"}, "notes_on_the_results": {"notes": ["The direction of the lowest principal value lies along b.", "The conductivity would be 2% higher without four-phonon scattering, and 1% lower in the relaxation-time approximation.", "Our own correction for the longest sound waves, which phono3py's mesh samples poorly, gives 14% of the conductivity.", "By the fitted force constants, the lowest optical mode at Γ is 72 cm⁻¹, with 85% of its kinetic energy on Bi and 11% on Se; and the lowest mode of the waves that double the cell, at q = (1/2, 0, 0), is 55 cm⁻¹, moving the atoms mostly along c, with 55% of its kinetic energy on Bi, 24% on Se and 22% on Ru. A mode can be low because its atoms are heavy, so these shares needn't show which atom is held most loosely.", "A separate calculation of its harmonic spectrum, by frozen waves, found no imaginary mode at its own wavevectors."]}, "run_times": {"this_property": ["Drawing of randomly displaced supercells: 2 s on 4 vCPUs (AMD EPYC).", "r²SCAN single point, 102 runs: from 7 s (48 atoms, 6 k-points) to 73 s (60 atoms, 16 k-points) on 16 vCPUs, summing to 47 min.", "r²SCAN single point, 20 runs (36 atoms): from 26 s (2×2×2 k-mesh) to 63 s (9 k-points) on 4 vCPUs (Intel Xeon), summing to 16 min.", "r²SCAN DFPT permittivity and Born charges with their ground state (12 atoms, 150 k-points, further k-points of its own for the field's response): 2.4 min on 16 vCPUs (AMD EPYC).", "phono3py and FourPhonon, phonon Boltzmann transport with three-phonon scattering and randomly sampled four-phonon processes, after a fit of force constants to given forces (12 atoms, 729 three-phonon q-points): 8.2 min on 16 vCPUs (AMD EPYC).", "Together these used 16 vCPU-hours."]}}